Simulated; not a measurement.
{"formula": "HfFeCoB2", "space_group": "I-4m2", "property": "plasma frequency and Fermi velocity", "method": {"name": "r²SCAN", "program": "The DFT code and BoltzTraP2 26.3.1", "known_error": "In our tests on 28 metals, its plasma frequencies missed the measured ones by 13% in the median and were mostly too high, most of all in the magnets Fe and FeSn, at 1.7 and 2.6 times the measured."}, "notes": ["BoltzTraP2 interpolated the bands from 338 irreducible k-points. The sums over the Fermi surface are at 300 K, without spin–orbit coupling. The plasma frequency is Drude's, unscreened. All electrons are taken to have one mean free path λ, which isn't calculated. Correlations that make electrons heavier are left out.", "These are the figures of the magnetic order that is given, and can change much with that order.", "The remaining notes are on the crystal's structure and ground state.", "r²SCAN puts the magnetic metals Cr, Fe and Co too low in energy beside many of their compounds, so one that has been made can seem unstable, most of all where that element is among its competing phases.", "r²SCAN can give a metal moments that are too large, or that the real one lacks, and can choose the wrong order."], "caution": "The crystal's structure or ground state is in some doubt; see the notes after the results.", "values": {"plasma_frequency_eV": 4.67, "rms_fermi_velocity_1e5_m_per_s": 4.02, "resistivity_times_mean_free_path_1e-16_ohm_m2": 10.6, "lowest_plasma_frequency_eV": 4.03, "highest_plasma_frequency_eV": 5.75, "resistivity_times_mean_free_path_along_best_axis_1e-16_ohm_m2": 8.27, "resistivity_times_mean_free_path_along_worst_axis_1e-16_ohm_m2": 12.4, "spin_polarisation_of_current_percent": 31}, "structure": {"cell": {"a": 3.378, "c": 9.034}, "sites": [["Hf", "2a", 0, 0, 0], ["Fe", "2c", 0, 0.5, 0.25], ["Co", "2d", 0, 0.5, 0.75], ["B", "4e", 0, 0, 0.4007]], "relaxed_in": "r²SCAN", "starting_structure": "a calculated one from the Alexandria database"}, "ground_state": {"method": "r²SCAN", "program": "dft", "energy_above_hull_meV_per_atom": 177, "magnetic_order": "ferromagnetic", "kind_of_order_is_decided_in_this_method": false}, "notes_on_the_results": {"notes": ["The plasma frequency is 4.03 eV in the ab plane and 5.75 along c, with a root mean square of 4.67.", "The resistivity times λ is 12.4 × 10⁻¹⁶ Ω m² in the ab plane and 8.27 along c, with a harmonic mean of 10.6.", "The mean plasma frequency is 3.78 eV for the majority spin and 2.74 eV for the minority spin, which add in squares. In these sums the two spins have 0.22 and 0.31 states per eV and atom, with root-mean-square velocities of 5.05 and 3.08 × 10⁵ m/s. With one relaxation time, the current's spin polarisation is 31%, in favour of the majority spin.", "The remaining notes are on the crystal's structure and ground state.", "The magnetic order is undecided, since the lowest states are too close to rank with confidence."]}, "run_times": {"this_property": ["r²SCAN single point with band energies (5 atoms, 1,728 k-points, bands at 153 k-points, spin-polarised): 34 s on 4 vCPUs (AMD EPYC).", "r²SCAN single point with band energies, 2 runs (5 atoms, 1,728 k-points, spin-polarised): 13 s (bands at 320 k-points) and 19 s (bands at 338 k-points) on 16 vCPUs (AMD EPYC).", "BoltzTraP2, band interpolation and Boltzmann transport, 2 runs (5 atoms, 10 bands): 10 s (338 irreducible k-points) and 15 s (153 irreducible k-points) on 4 vCPUs (AMD EPYC).", "Together these used 12 vCPU-minutes."]}}